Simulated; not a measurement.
{"formula": "Cu2MnBr4", "space_group": "I-42m", "property": "band gap", "method": {"name": "HSE06, without phonons or spin–orbit coupling", "program": "dft", "known_error": "In our tests on 44 magnetic insulators of 3d metals, HSE06 missed the measured gap, mostly an edge of absorption, by 0.7 eV on average, and was usually too wide."}, "notes": ["Excitations within a partly filled d shell can absorb light far below this gap.", "The remaining notes are on the crystal's structure and ground state.", "r²SCAN binds monovalent Cu in halides too weakly against divalent Cu and the metal, by 0.3 to 0.5 eV for each Cu atom in our tests against measurement. So it makes the real CuCl, CuBr and CuI unstable, and halides with less Cu too stable.", "r²SCAN+U+rVV10 can choose the wrong magnetic order, or give one to a crystal that really has none."], "caution": "The crystal's structure or ground state is in some doubt; see the notes after the results.", "values": {"band_gap_eV": 2.88, "gap_type": "direct", "valence_top_at": "Γ", "conduction_bottom_at": "Γ", "least_direct_gap_eV": 2.88, "sizes_of_the_largest_moments_within_atomic_spheres_μB": {"Mn": 4.43}}, "structure": {"cell": {"a": 5.631, "c": 11.144}, "sites": [["Cu", "4d", 0, 0.5, 0.25], ["Mn", "2a", 0, 0, 0], ["Br", "8i", 0.2352, 0.2352, 0.3757]], "relaxed_in": "r²SCAN+U+rVV10 (U = 1.7 eV on Mn)", "starting_structure": "a calculated one, made by putting other elements into a structure from the Materials Project or the Crystallography Open Database and relaxing it with the learned potential PET-OMat"}, "ground_state": {"method": "r²SCAN+U+rVV10", "program": "dft", "energy_above_hull_meV_per_atom": 64, "band_gap_eV": 1.59, "magnetic_order": "ferromagnetic", "kind_of_order_is_decided_in_this_method": false}, "notes_on_the_results": {"notes": ["Both edges belong to the majority spin.", "The remaining notes are on the crystal's structure and ground state.", "The magnetic order is undecided, since the lowest states are too close to rank with confidence.", "The gap depends on the order: in r²SCAN+U+rVV10 and on the same k-points, another state, with opposed spins and no net moment, has a gap that is 0.24 eV wider."]}, "run_times": {"this_property": ["HSE06 single point with band energies (7 atoms, 75 k-points, bands at 4 k-points, spin-polarised): 32 s on 16 vCPUs (Intel Xeon)."]}}